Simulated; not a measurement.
{"property": "how strain changes a hop's barrier", "host": "hcp Ti", "formula": "Ti", "defect": "Ta on a site of Ti paired with a vacancy of Ti", "symbol": "Ta_Ti–v_Ti", "method": "Plane-wave PAW DFT in our DFT code, in a supercell of 96 sites with 4×4×3 k-points, Methfessel–Paxton smearing of 0.2 eV and the defect's own symmetry, at 0 K and without vibrations, dispersion or spin–orbit coupling. The starts are the lowest form and the highest saddle of the lowest path for long-range travel that a search with elastic bands had found in r²SCAN, without strain and with an older build. That path keeps the vacancy within 4.2 Å of the guest. PBEsol relaxed the atoms to 0.005 eV/Å without strain, and to 0.01 at each strain of the series. The saddle, to twice those forces, came from a minimum-mode search on 2×2×2 k-points that tested its curvature and order once but not its ends, and was mostly followed by relaxations across that mode and our own Newton steps along it. r²SCAN and RPBE each moved the atoms again, without strain. Each method has its own lattice and elastic constants, and its cutoff's middle is 390 eV in PBEsol, 450 eV in r²SCAN and 390 eV in RPBE. Each relaxed cell was searched for lower electronic states of that symmetry. A strained one starts from the unstrained structure and magnetic order, so another form may come lower under strain. Dipoles come from the stress less the perfect supercell's, averaged over the defect's own symmetry.", "known_error": "This kind missed its check against measurements. The main methods missed five measured migration volumes, all small and four of them in metals, by 93% of their mean size on average, and one in its sign. PBEsol came within 15% on average of ten activation volumes of diffusion in Cu, Ag, Au and Al, but those are mostly the vacancy's formation. Five interstitials' anisotropies at rest in bcc metals came within 4% on average, though four were measured only as one range. No compound or saddle's anisotropy was checked. The k-mesh suits the barrier and the migration volume, in which its error mostly cancels, but is coarse for each state's own relaxation volume and dipole. ", "definitions": "Strain and stress are positive in tension. The conventional cell's a lies along x and its b in the plane of x and y, and tensors are listed as xx, yy, zz, yz, xz and xy. The elastic dipole is minus the formation energy's slope in the strain, with the atoms' chemical potentials fixed. The relaxation volume is that energy's slope in the pressure, where 1 Å³ is 6.24 meV/GPa. It's the crystal's change of volume at a fixed number of sites. An atom's listed neighbours are only its nearest, and may leave out bonds that are over about a tenth longer. So these volumes and the series leave out the new site that a vacancy's atom may take elsewhere, which its formation volume and enthalpy would include. The barrier is the saddle's energy over the lowest form's, which needn't lie beside it, and leaves out the defect's formation. The migration dipole is the saddle's less the mean over the lowest form's orientations, and a positive migration volume means that pressure raises the barrier. Under biaxial strain the crystal is a film on the named plane with a free face, and under uniaxial stress a bar along the named direction with free sides, both by linear elasticity. Slopes are for the printed orientation under each equivalent plane or direction. The series takes at each sign the one that lowers the energy most, as if the defect could turn, and does so for the form and the saddle separately, so it gives the easiest copy of this hop, which needn't be enough for long-range travel. The barrier's slopes hold only while a strain splits the lowest form's orientations by less than kT.", "notes": ["In this host the slopes under biaxial strain or uniaxial stress may depend on the k-mesh. In three of eight repeats on a finer k-mesh in non-cubic metals, a single defect's slope under biaxial strain or uniaxial stress moved by 12 to 17%, while its volume held.", "Another saddle on the path lay within 0.15 eV of this one, and could become the highest under strain.", "Another form lay within 0.15 eV of the lowest, and could fall below it under strain.", "Another path's top lay within 0.15 eV of this saddle, and could come lower under strain."], "host_crystal": {"space_group": "P6_3/mmc", "a_b_c_Å": {"PBEsol": [2.901, 2.901, 4.589], "r²SCAN": [2.935, 2.935, 4.637], "RPBE": [2.967, 2.967, 4.695]}, "volume_per_atom_Å3": {"PBEsol": 16.72, "r²SCAN": 17.3, "RPBE": 17.89}, "bulk_modulus_GPa": {"PBEsol": 120, "r²SCAN": 118, "RPBE": 106}, "elastic_constants_in_PBEsol_GPa": {"C11": 178, "C12": 95, "C13": 82, "C33": 201, "C44": 41, "C66": 41}}, "lowest_form": {"structure_in_PBEsol": {"point_group_within_0.04_Å": "m", "in_words": "One Ta has 11 Ti at 2.82 to 2.95 Å, and lies on a site of Ti, which in the perfect crystal has 12 neighbours at a mean 2.87 Å. A site of Ti, which in the perfect crystal has 12 neighbours at a mean 2.87 Å, is empty, with 11 Ti at 2.80 to 2.90 Å and 1 Ta at 2.92 Å from its middle.", "nearest_atoms_Å": ["Ta 0.71 -1.27 0.00", "Ti -0.71 2.94 2.25", "Ti -0.71 2.94 -2.25", "Ti -2.17 0.45 2.25", "Ti -2.17 0.45 -2.25", "Ti 0.72 0.43 2.26", "Ti 0.72 0.43 -2.26", "Ti -2.11 -1.26 0.00", "Ti 2.18 -2.08 2.31", "Ti 2.18 -2.08 -2.31", "Ti -0.71 -2.07 2.33", "Ti -0.71 -2.07 -2.33", "Ti 2.14 1.31 0.00", "Ti -0.71 -3.74 0.00", "Ti -2.20 3.75 0.00", "Ti 2.20 -3.77 0.00", "Ti 3.62 -1.24 0.00", "Ti 0.78 3.76 0.00", "Ti -3.62 1.32 0.00"]}, "elastic_dipole_eV": {"PBEsol": [-3.8, -4.2, -4.9, 0.0, 0.0, -0.6], "r²SCAN": [-3.4, -3.9, -5.5, 0.0, 0.0, -0.6], "RPBE": [-3.3, -3.7, -4.5, 0.0, 0.0, -0.5]}, "relaxation_volume_Å3": {"PBEsol": -5.7, "r²SCAN": -5.8, "RPBE": -5.8}}, "saddle": {"structure_in_PBEsol": {"point_group_within_0.04_Å": "2/m", "in_words": "One Ta lies between the sites, with 4 Ti at 2.65 Å. A site of Ti, which in the perfect crystal has 12 neighbours at a mean 2.87 Å, is empty, with 7 Ti at 2.76 to 2.83 Å and 4 Ti at 2.99 to 3.03 Å from its middle. A second has the same distances.", "nearest_atoms_Å": ["Ta 0.00 0.00 0.00", "Ti -0.77 2.21 1.25", "Ti 0.77 -2.21 -1.25", "Ti 2.30 0.44 -1.25", "Ti -2.30 -0.44 1.25", "Ti -0.69 2.04 -3.38", "Ti 0.69 -2.04 3.38", "Ti 2.11 0.42 3.38", "Ti -2.11 -0.42 -3.38", "Ti -0.73 0.42 3.36", "Ti 0.73 -0.42 -3.36", "Ti -2.13 2.85 -1.11", "Ti 2.13 -2.85 1.11", "Ti 3.53 -0.42 1.11", "Ti -3.53 0.42 -1.11", "Ti 0.78 2.82 -1.13", "Ti 2.05 2.08 1.13", "Ti -2.05 -2.08 -1.13", "Ti -0.78 -2.82 1.13"]}, "elastic_dipole_eV": {"PBEsol": [-5.3, -7.5, -6.8, 2.3, -4.1, -1.9], "r²SCAN": [-4.7, -7.1, -7.3, 2.6, -4.5, -2.2], "RPBE": [-4.1, -6.5, -5.9, 2.3, -4.0, -2.1]}, "relaxation_volume_Å3": {"PBEsol": -8.7, "r²SCAN": -8.7, "RPBE": -8.3}}, "hop": {"largest_moves_between_its_ends": "Ta by (1.5, -0.9, 2.2) Å", "barrier_eV": {"PBEsol": 0.48, "r²SCAN": 0.58, "RPBE": 0.57}, "migration_dipole_eV": {"PBEsol": [-1.3, -3.5, -1.9, 2.3, -4.1, -1.9], "r²SCAN": [-1.0, -3.5, -1.8, 2.6, -4.5, -2.2], "RPBE": [-0.6, -3.0, -1.3, 2.3, -4.0, -2.1]}, "migration_volume_Å3": {"PBEsol": -3.0, "r²SCAN": -2.9, "RPBE": -2.5}, "slopes_of_the_barrier": {"meV_per_%_of_biaxial_strain": {"(0 0 1)": {"PBEsol": 32, "r²SCAN": 31, "RPBE": 26}}, "meV_per_%_of_strain_under_uniaxial_stress": {"[1 0 0], [0 1 0]": {"PBEsol": -7, "r²SCAN": -7, "RPBE": -9}, "[1 1 0]": {"PBEsol": 41, "r²SCAN": 44, "RPBE": 41}}}, "classical_rates_with_an_assumed_prefactor_of_1e13_per_s": {"at_400_°C": {"log10_of_hops_per_s": {"PBEsol": 9.4, "r²SCAN": 8.7, "RPBE": 8.7}, "factor_at_1_GPa_of_pressure": {"PBEsol": 1.4, "r²SCAN": 1.4, "RPBE": 1.3}, "range_of_the_methods_in_decades": 0.7}}}, "agreement_of_the_methods": "Each of the defect's volumes and slopes has 3 methods. Of the 6 that aren't close to zero, they agree on every sign, and their range is a median 11% of the largest size. With PBEsol in VASP at 600 eV, on the same lattice, elastic constants and k-points, the migration volume is -3.0 Å³ against -3.0, which differs by 0% of the host's volume per atom. Its dipole's components change by up to 0.0 eV and its principal values by 0.1, of at most 5.8.", "series_in_PBEsol": {"hydrostatic_pressure": {"volume_change_%": [-1.5, 0.0, 1.5], "pressure_GPa": [1.85, 0.0, -1.74], "lowest_form": {"mean_distance_from_Ta_to_its_11_nearest_Ti_Å": [2.849, 2.862, 2.875], "mean_distance_from_an_empty_site_of_Ti_to_its_neighbours_Å": [2.829, 2.848, 2.867]}, "saddle": {"mean_distance_from_Ta_to_its_4_nearest_Ti_Å": [2.645, 2.654, 2.662], "mean_distance_from_an_empty_site_of_Ti_to_its_neighbours_less_any_that_has_left_its_site_Å": [2.858, 2.874, 2.891]}, "barrier_eV": [0.448, 0.482, 0.514]}, "biaxial_strain_on_(0 0 1)": {"strain_%": [-2.0, -1.0, 0.0, 1.0, 2.0], "stress_GPa": [-4.26, -2.1, 0.0, 2.02, 3.93], "volume_change_per_unit_strain": 1.18, "lowest_form": {"mean_distance_from_Ta_to_its_11_nearest_Ti_Å": [2.845, 2.854, 2.862, 2.871, 2.879], "mean_distance_from_an_empty_site_of_Ti_to_its_neighbours_Å": [2.826, 2.837, 2.848, 2.859, 2.869]}, "saddle": {"mean_distance_from_Ta_to_its_4_nearest_Ti_Å": [2.635, 2.644, 2.654, 2.665, 2.678], "mean_distance_from_an_empty_site_of_Ti_to_its_neighbours_less_any_that_has_left_its_site_Å": [2.849, 2.862, 2.874, 2.885, 2.896]}, "barrier_eV": [0.411, 0.448, 0.482, 0.51, 0.53]}, "uniaxial_stress_along_[1 0 0]_unless_another_is_named": {"strain_%": [-1.0, 0.0, 1.0], "stress_GPa": [-1.24, 0.0, 1.11], "volume_change_per_unit_strain": 0.34, "lowest_form": {"direction": ["[1 1 0]", null, "[0 1 0]"], "mean_distance_from_Ta_to_its_11_nearest_Ti_Å": [2.857, 2.862, 2.862], "mean_distance_from_an_empty_site_of_Ti_to_its_neighbours_Å": [2.845, 2.848, 2.851]}, "saddle": {"direction": ["[1 1 0]", null, "[1 0 0]"], "mean_distance_from_Ta_to_its_4_nearest_Ti_Å": [2.659, 2.654, 2.661], "mean_distance_from_an_empty_site_of_Ti_to_its_neighbours_less_any_that_has_left_its_site_Å": [2.872, 2.874, 2.878]}, "barrier_eV": [0.451, 0.482, 0.484]}}, "run_times": ["PBEsol relaxation and search for lower states of the perfect supercell, in our DFT code (96 atoms): 50 s on 32 vCPUs (AMD EPYC).", "PBEsol relaxation and search for lower states, in our DFT code (95 atoms): 542 s on 32 vCPUs (AMD EPYC).", "PBEsol relaxations and searches for lower states under strain of the perfect supercell, in our DFT code, 5 runs (96 atoms): 106 to 193 s each on 32 vCPUs (AMD EPYC).", "PBEsol relaxations and searches for lower states under strain, in our DFT code, 3 runs (95 atoms): 1,244 to 1,795 s each on 32 vCPUs (AMD EPYC, Intel Xeon).", "PBEsol saddle search, in our DFT code (95 atoms): 280 s on 32 vCPUs (AMD EPYC).", "PBEsol saddle search and search for lower states, in our DFT code (95 atoms): 847 s on 32 vCPUs (Intel Xeon).", "PBEsol saddle searches and searches for lower states under strain, in our DFT code, 3 runs (95 atoms): 1,299 to 1,792 s each on 32 vCPUs (AMD EPYC, Intel Xeon).", "r²SCAN relaxation and search for lower states of the perfect supercell, in our DFT code (96 atoms): 77 s on 32 vCPUs (AMD EPYC).", "r²SCAN relaxation and search for lower states, in our DFT code (95 atoms): 1,105 s on 32 vCPUs (AMD EPYC).", "r²SCAN saddle search and search for lower states, in our DFT code (95 atoms): 1,018 s on 32 vCPUs (Intel Xeon).", "RPBE relaxation and search for lower states of the perfect supercell, in our DFT code (96 atoms): 51 s on 32 vCPUs (AMD EPYC).", "RPBE relaxation and search for lower states, in our DFT code (95 atoms): 2,285 s on 32 vCPUs (Intel Xeon).", "RPBE saddle search and search for lower states, in our DFT code (95 atoms): 315 s on 32 vCPUs (AMD EPYC)."]}